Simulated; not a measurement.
{"formula": "Co2Ge3", "space_group": "C2/c", "property": "relaxed structure and formation energy", "method": {"name": "r²SCAN", "program": "dft", "known_error": "On alloys and other crystals with few anions or none in our tests, it missed measured formation enthalpies by 0.05 eV per atom and volumes by 1.5% on average. Its competing phases and elements may have used one too. Put on one zero, their energies agreed within 0.13 meV per atom in nine of ten, but about one magnetic run in fifty ended in another state."}, "notes": ["A learned potential took the relaxation's first steps, and DFT finished it. No distortion of lower symmetry was looked for, except any that an order of spins or orbitals brings, so the crystal may be unstable against one.", "The hull is built from a list of measured and predicted phases of these elements, in the same method. Most of those were relaxed by a learned potential and then loosely by DFT, which in a few left the potential's cell as it was.", "In our tests the cohesive energies of 22 transition metals missed by 0.4 eV per atom on average, and a compound carries its elements' errors in proportion.", "The states at the Fermi level are averaged over about 0.1 eV.", "A label such as Ge1 counts that element's sites, in the structure's order.", "The formation energy is relative to ferromagnetic fcc Co (lower in r²SCAN than its usual form) and diamond Ge.", "Our list of phases has no other structure of this formula, so none was compared.", "r²SCAN puts the magnetic metals Cr, Fe and Co too low in energy beside many of their compounds, so one that has been made can seem unstable, most of all where that element is among its competing phases. In our tests, the formation energies of CoSb, Co₂P, Zr₂Co, HfCo₂, FeGe, FeSi and Cr₃Si lay about 0.1 to 0.2 eV per atom above measured ones, but those of Pt's alloys with Cr or Fe (CrPt₃, FePt, FePt₃ and Fe₃Pt) lay about as far below."], "caution": "Some of these results are doubtful; see the notes after them.", "values": {"formation_energy_eV_per_atom": 0.016, "energy_above_hull_meV_per_atom": 99, "cohesive_energy_eV_per_atom": 4.2, "band_gap_eV": 0.0, "states_at_fermi_level_per_eV_per_atom": 0.34, "unenhanced_sommerfeld_coefficient_mJ_per_K2_per_mol_of_atoms": 0.81, "density_g_per_cm3": 7.61, "volume_Å3_per_atom": 14.65, "magnetic_order": "ferromagnetic", "kind_of_order_is_decided_in_this_method": false, "net_moment_μB_per_formula_unit": 0.14, "dimensions_of_bonding": 3, "is_polar": false, "nearest_neighbours_Å": {"Co–Ge": 2.26}, "neighbours": {"Co": "6 Ge at 2.26 to 2.47 Å and 2 Co at 2.72 and 2.81 Å", "Ge1": "4 Co (2 at 2.26 and 2 at 2.34 Å)", "Ge2": "4 Co (2 at 2.33, 1 at 2.36 and 1 at 2.47 Å) and 1 Ge at 2.83 Å"}, "lowest_mixture_of_other_formulas": [{"formula": "CoGe", "space_group": "Pnma", "share_of_atoms": 0.8, "formation_energy_eV_per_atom": -0.104, "structure_is_by_analogy": true}, {"formula": "Ge", "share_of_atoms": 0.2}], "energy_above_that_mixture_meV_per_atom": 99}, "structure": {"cell": {"a": 10.646, "b": 5.029, "c": 6.586, "beta": 123.82}, "sites": [["Co", "8f", 0.0666, 0.2391, 0.4964], ["Ge", "4e", 0, 0.6183, 0.25], ["Ge", "8f", 0.1856, 0.1031, 0.2807]], "relaxed_in": "r²SCAN", "before_relaxation": {"source": "a calculated one from the Alexandria database", "space_group": "C2/c", "cell": {"a": 10.742, "b": 5.041, "c": 6.669, "beta": 123.61}, "sites": [["Co", "8f", 0.0659, 0.2385, 0.4946], ["Ge", "4e", 0, 0.6223, 0.25], ["Ge", "8f", 0.1863, 0.1045, 0.28]]}}, "notes_on_the_results": {"notes": ["The relaxed crystal is itself among the listed phases, one from Alexandria.", "The magnetic order is undecided, since the lowest states are too close to rank with confidence. DFT often gives a metal weak moments that the real one lacks, so this one's may not be real."]}, "run_times": {"relaxation_and_ground_state": ["The learned potential PET-OMat, first guess at the structure, which DFT may not use (10 atoms): 8 s on 4 vCPUs (AMD EPYC).", "r²SCAN single point, 2 runs (10 atoms): 9 s (72 k-points, spin-polarised) and 14 s (240 k-points, light settings) on 4 vCPUs (AMD EPYC).", "r²SCAN single point, 8 runs: from 8 s (10 atoms, 240 k-points, spin-polarised, light settings) to 23 s (10 atoms, 600 k-points, spin-polarised) on 16 vCPUs (AMD EPYC), summing to 2.1 min.", "r²SCAN relaxation (10 atoms, 288 k-points, spin-polarised, 6 steps): 26 s on 16 vCPUs (AMD EPYC).", "r²SCAN single point with band energies (10 atoms, 600 k-points, bands at 426 k-points, spin-polarised): 42 s on 16 vCPUs (AMD EPYC).", "Together these used 54 vCPU-minutes."]}}